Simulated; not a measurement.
{"material": "A free film of θ (C2/m) Al2O3 with (001) faces, 6 layers of cations thick, in a 2×1 cell, at its crystal's own lattice, with 2 × (H2O taken up) on each face of the cell", "series": ["A free film of θ (C2/m) Al2O3 with (001) faces, 6 layers of cations thick, in a 2×1 cell, at its crystal's own lattice, with n × (H2O taken up) on each face of the cell. What changes is the number n.", "A free film of θ (C2/m) Al2O3 with (001) faces, 6 layers of cations thick, in a 2×1 cell, at its crystal's own lattice, with both faces ended alike. What changes is the ending."], "method": "Plane-wave PAW DFT in VASP 6.6.1, with static nuclei and a 600 eV cutoff, on a neutral periodic film of Al24O40H8 with 14 Å of vacuum and a dipole correction. It was cut from the crystal's r²SCAN+rVV10 structure (indexed on a cell of 11.771, 2.904 and 5.610 Å at 90.0°, 104.0° and 90.0°), with a face of 5.807 × 6.062 Å at 76.1°. Energies are on a 2×2 k-mesh that is shifted off Γ. Levels are on a 2×2 one with Γ, which can miss a band's edge, and so are HSE06's energies, as differences from r²SCAN+rVV10's. One-shot HSE06 is HSE06's energy and levels on r²SCAN+rVV10's orbitals, without self-consistency. There is no vibrational energy, substrate or electrode. The learned potential PET-MAD, with an electrostatic term of ours, relaxed 740 arrangements of a face on 2 cuts of the crystal, with the inside held, and then 21 whole films. With its steps, r²SCAN+rVV10 relaxed 3 structures, and this is the lowest that keeps the phase. The others ended +0.03 and +0.12 eV from it. No larger cell was searched, and no other phase unless the film fell into it. Its cations were cut only as they can be in the face's smallest cell. Every atom was free, with no symmetry. The other functionals' values are single points on that structure and on its crystal's. By our own marks, a film keeps its phase if at most a twentieth of its middle layers' bonds break, as few are new, and as vectors they lie within 0.35 Å of the crystal's on average. A bond that moves by over 1.2 Å counts as broken.", "known_errors": ["r²SCAN+rVV10's adsorption energies of water, with no vibrations, against 10 heats measured on oxides' powders: 39% off on average (our mark is 25%), and 10 are too large in size; the changes between them are 59% off (mark 50%), and 26 of 33 go the right way. This missed our marks.", "r²SCAN+rVV10's adsorption energies of water and ammonia, with no vibrations, against 6 from thermal desorption off single faces of TiO2 and MgO: 24% off on average (our mark is 25%), and 5 are too large in size; the changes between them are 40% off (mark 50%), and 6 of 6 go the right way. This met our marks.", "r²SCAN+rVV10's surface energies with water, against 7 measured on powders: 62% off on average (our mark is 25%), and 0 are too large in size; the changes between them are 92% off (mark 50%), and 13 of 17 go the right way. This missed our marks.", "The crystals' ionisation energies in HSE06, one-shot or self-consistent, against 9 from photoemission on oxides and GaN: 7% off on average (our mark is 10%), and 3 are too large in size; the changes between them are 71% off (mark 50%), and 24 of 27 go the right way. This missed our marks.", "A search with twice the effort, from another seed, found a lower form, by over 0.02 J/m², in 3 of 34 films with an ending or moved ions that keep their phase. The largest gain was 0.09 J/m², or 8% of their mean surface energy.", "The records give the forms so found, but a film with no such start may have missed as much.", "With hydrogen on the faces, the levels depend on which of several nearly tied arrangements is lowest. In 33 of our first 94 watered films with several forms, those within 0.1 eV of each other differed by over 0.5 eV in the vacuum's step, and by up to 1.9 eV, or 30% of an ionisation energy.", "In PBEsol, Quantum ESPRESSO's energies for each area differ from VASP's by 1.1% on average, in 82 of our bare films.", "On average over the 27 of our bare Al2O3 films that had both, one-shot HSE06 differs from self-consistent HSE06 by 0.2% in the energy for each area, +0.06 eV (+0.8%) in the ionisation energy and -0.01 eV (-0.2%) in the gap."], "thickness_at_the_crystal's_density_nm": 1.63, "r²SCAN+rVV10_phase": "Of the 56 bonds that its middle has as cut, it has broken 0, and it has made 0 new. As vectors they lie 0.01 Å from the crystal's. The coordination there is 4.9. So it keeps its phase.", "energies": {"about": "The film's energy over that of its crystal and the gases, for the area of its two faces, so it's their mean. The cell takes up 4 H2O, as free molecules at 0 K.", "surface_energy_J_per_m2": {"r²SCAN+rVV10": -0.195, "r²SCAN": -0.273, "PBEsol": -0.246, "LDA": -0.434, "one-shot HSE06": -0.218}, "the_compound's_usual_phase": "α (corundum, R-3c)", "the_film's_energy_over_that_phase's_crystal_and_the_gases_meV_per_cation": {"r²SCAN+rVV10": 42.2, "r²SCAN": 6.1, "PBEsol": 51.0, "LDA": 50.7, "one-shot HSE06": 6.4}, "its_own_crystal's_part_of_that_meV_per_cation": {"r²SCAN+rVV10": 76.9, "r²SCAN": 54.6, "PBEsol": 94.7, "LDA": 127.8, "one-shot HSE06": 45.1}, "coverage": "5.85 × (H2O taken up) per nm²", "energy_of_the_change_from_the_bare_film_eV": {"for": "each (H2O taken up)", "r²SCAN+rVV10": -2.304, "r²SCAN": -2.156, "PBEsol": -2.086, "LDA": -2.495, "one-shot HSE06": -1.944, "methods_agree_on_the_sign": "yes"}}, "r²SCAN+rVV10_stress": {"about": "The film's stress beyond its crystal's, as the mean of its two faces. It's positive where a face would shrink, and x is along the cell's first axis.", "surface_stress_N_per_m": {"xx": -1.18, "yy": -2.16, "xy": -0.08}}, "levels_eV": {"the_top's_vacuum_over_the_bottom's": {"r²SCAN+rVV10": -0.01, "r²SCAN": -0.01, "PBEsol": -0.01, "LDA": -0.01}, "about_the_edges": "Against the vacuum beside each face. The film's own edges are its last filled and first empty levels, wherever in the film they lie. The crystal's edges are those of the bulk, placed by the mean potential at the middle layers' cations, so they leave out surface states and confinement.", "the_film's_own_edges": {"r²SCAN+rVV10": {"top": {"ionisation_energy": 5.92, "electron_affinity": 0.93}, "bottom": {"ionisation_energy": 5.92, "electron_affinity": 0.93}, "gap": 4.99}, "one-shot HSE06": {"top": {"ionisation_energy": 6.77, "electron_affinity": 0.91}, "bottom": {"ionisation_energy": 6.77, "electron_affinity": 0.92}, "gap": 5.85}}, "the_crystal's_edges": {"r²SCAN+rVV10": {"top": {"ionisation_energy": 5.9, "electron_affinity": 0.34}, "bottom": {"ionisation_energy": 5.91, "electron_affinity": 0.34}, "gap": 5.56}, "one-shot HSE06": {"top": {"ionisation_energy": 6.74, "electron_affinity": 0.18}, "bottom": {"ionisation_energy": 6.75, "electron_affinity": 0.18}, "gap": 6.57}}, "change_in_the_crystal's_ionisation_energy_from_the_bare_film_as_the_faces'_mean": {"r²SCAN+rVV10": -2.57, "one-shot HSE06": -2.57, "methods_agree_on_the_sign": "yes"}}, "r²SCAN+rVV10_structure": {"about": "Coordinations are Hoppe's effective ones, with their weighted bond lengths. An anion's charge is Bader's, with its hydrogens'. A face's anions are those down to 1.2 Å under its outer layer of cations.", "space_group_within_0.05_A": "P-1", "its_cut_leaves_two_like_faces": true, "the_crystal": {"coordination": 4.9, "bond_A": 1.85, "bader_charge_e": 2.5, "anions": ["8 O on 3 cations at 1.81 Å, -1.66 e", "4 O on 4 cations at 1.93 Å, -1.68 e"]}, "layers_of_cations_from_the_top": {"coordination": [5.0, 4.9, 4.9, 4.9, 4.9, 5.0], "bond_A": [1.841, 1.85, 1.85, 1.85, 1.85, 1.841], "bader_charge_e": [2.51, 2.5, 2.5, 2.5, 2.5, 2.51]}, "spacings_between_them_A": [2.857, 2.607, 2.839, 2.607, 2.857], "their_changes_from_the_crystal's_percent": [0.7, 0.1, 0.0, 0.1, 0.7], "each_face's_anions_and_any_foreign_ones_inside": {"top": ["4 O on 3 cations at 1.81 Å, -1.66 e", "4 OH on 2 cations at 1.88 Å, -0.84 e"], "bottom": ["4 O on 3 cations at 1.81 Å, -1.66 e", "4 OH on 2 cations at 1.88 Å, -0.84 e"]}, "cell_A": [[5.807, 0.0, 0.0], [1.452, 5.886, 0.0], [0.0, 0.0, 32.1]], "fractional_positions": {"H": "0.6095 0.5452 0.7822; 0.1095 0.5452 0.7822; 0.6251 0.0605 0.7585; 0.1252 0.0606 0.7585; 0.1799 0.7160 0.2414; 0.6799 0.7160 0.2414; 0.6957 0.2309 0.2178; 0.1956 0.2311 0.2178", "O": "0.1436 0.4163 0.7641; 0.6436 0.4163 0.7641; 0.9882 0.0691 0.7409; 0.4882 0.0691 0.7409; 0.8252 0.6969 0.7158; 0.3252 0.6969 0.7158; 0.6691 0.3294 0.6887; 0.1691 0.3294 0.6887; 0.0205 0.9147 0.6507; 0.5205 0.9147 0.6507; 0.8627 0.5505 0.6260; 0.3627 0.5505 0.6260; 0.7066 0.1727 0.5962; 0.2066 0.1727 0.5962; 0.0410 0.8353 0.5733; 0.5410 0.8353 0.5733; 0.8853 0.4576 0.5436; 0.3853 0.4576 0.5436; 0.7270 0.0913 0.5186; 0.2270 0.0913 0.5186; 0.5782 0.6855 0.4814; 0.0782 0.6855 0.4814; 0.9199 0.3192 0.4564; 0.4199 0.3192 0.4564; 0.7643 0.9414 0.4266; 0.2643 0.9414 0.4266; 0.5986 0.6041 0.4037; 0.0986 0.6041 0.4037; 0.4425 0.2262 0.3739; 0.9425 0.2262 0.3739; 0.2847 0.8619 0.3492; 0.7847 0.8619 0.3492; 0.6360 0.4473 0.3113; 0.1360 0.4473 0.3113; 0.9800 0.0796 0.2842; 0.4800 0.0796 0.2842; 0.8169 0.7075 0.2591; 0.3169 0.7075 0.2591; 0.1616 0.3602 0.2359; 0.6616 0.3601 0.2359", "Al": "0.9026 0.3828 0.7254; 0.4026 0.3828 0.7254; 0.0382 0.8449 0.7035; 0.5382 0.8449 0.7035; 0.1527 0.3908 0.6355; 0.6527 0.3908 0.6355; 0.2841 0.8614 0.6153; 0.7841 0.8614 0.6153; 0.9632 0.1462 0.5539; 0.4632 0.1462 0.5539; 0.5955 0.6168 0.5344; 0.0955 0.6168 0.5344; 0.7097 0.1600 0.4655; 0.2097 0.1600 0.4655; 0.8420 0.6305 0.4460; 0.3420 0.6305 0.4460; 0.5211 0.9153 0.3846; 0.0211 0.9153 0.3846; 0.6525 0.3859 0.3645; 0.1525 0.3859 0.3645; 0.7670 0.9316 0.2965; 0.2670 0.9315 0.2965; 0.9026 0.3938 0.2746; 0.4026 0.3938 0.2746"}}, "notes_on_the_results": {"doubts": ["It lies on another cut of the crystal than the one that breaks the fewest bonds, on which it ended higher or left its phase. Like films may lie on either cut, and a difference between them can be mainly due to that."]}, "run_times": ["a crystal's r²SCAN+rVV10 relaxation in VASP, with steps from PET-MAD (10 atoms): 394 s on 16 vCPUs (Intel Xeon).", "a search of the faces with the learned potential PET-MAD, 7 runs (30 to 72 atoms): 96 to 373 s each on 16 vCPUs (AMD EPYC, Intel Xeon).", "a film's r²SCAN+rVV10 relaxation in VASP, with steps from PET-MAD, 6 runs (30 atoms): 283 to 620 s each on 16 vCPUs (AMD EPYC, Intel Xeon).", "a film's r²SCAN+rVV10 relaxation in VASP, with steps from PET-MAD, 3 runs (72 atoms): 309 to 1,275 s each on 32 vCPUs (AMD EPYC, Intel Xeon).", "relaxations with the learned potential PET-MAD, 5 runs (30 to 72 atoms): 21 to 42 s each on 8 vCPUs (AMD EPYC, Intel Xeon).", "a film's single points in VASP, in r²SCAN+rVV10, r²SCAN, PBEsol and the LDA, with Bader's charges by critic2 (72 atoms): 410 s on 32 vCPUs (AMD EPYC).", "a film's one-shot HSE06 single point in VASP, after one in r²SCAN+rVV10, 2 runs (30 to 72 atoms): 105 to 1,255 s each on 16 vCPUs (AMD EPYC, Intel Xeon).", "a crystal's single points in VASP, in r²SCAN+rVV10, r²SCAN, PBEsol and the LDA, with Bader's charges by critic2, 2 runs (10 to 20 atoms): 132 to 176 s each on 16 vCPUs (AMD EPYC).", "a crystal's one-shot HSE06 single point in VASP, after one in r²SCAN+rVV10 (20 atoms): 112 s on 16 vCPUs (Intel Xeon).", "a crystal's one-shot HSE06 single point in VASP, after one in r²SCAN+rVV10, 3 runs (10 atoms): 70 to 212 s each on 8 vCPUs (AMD EPYC).", "a crystal's r²SCAN+rVV10 relaxation in VASP, with steps from PET-MAD (10 atoms): 409 s on 8 vCPUs (AMD EPYC).", "a crystal's single points in VASP, in r²SCAN+rVV10, r²SCAN, PBEsol and the LDA, with Bader's charges by critic2, 2 runs (10 atoms): 143 to 185 s each on 8 vCPUs (AMD EPYC).", "a film's single points in VASP, in r²SCAN+rVV10, r²SCAN, PBEsol and the LDA, with Bader's charges by critic2 (30 atoms): 188 s on 16 vCPUs (AMD EPYC).", "a film's HSE06 single point in VASP, after one in r²SCAN+rVV10 (30 atoms): 466 s on 32 vCPUs (AMD EPYC).", "a crystal's HSE06 single point in VASP, after one in r²SCAN+rVV10 (10 atoms): 370 s on 16 vCPUs (AMD EPYC).", "a molecule's r²SCAN+rVV10 relaxation in VASP, and its single points in the other functionals (3 atoms): 457 s on 16 vCPUs (AMD EPYC)."]}